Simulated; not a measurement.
{"fragment": "CO", "formula": "CO", "covered_by": "C*, 6 in the cell, or 5.6 a nm²", "face": "Rh(211)", "about": "Part of a network of reactions for the thermal atomic layer deposition of Rh on itself. The slab was cut from the crystal at rev-vdW-DF2's lattice (a = 3.811 Å), and is 8.4 Å thick, with its lowest 50% of atoms held. It has (111) terraces three atoms wide, between (100) steps. In rev-vdW-DF2's tests of this slab with Cl, CO and an adatom, a finer k-mesh than the energies' moved an energy of adsorption by up to 0.02 eV (1.3%), a wider cell (where the site was the same) by 0.006 eV (0.4%), and more held layers by 0.03 eV (1.7%), where the percentages are of those energies' mean size. The clean slab has no moment in rev-vdW-DF2, but r²SCAN+rVV10 has a magnetic state that is 2 meV an atom lower, which isn't used.", "method": "Plane-wave PAW DFT in our DFT code. rev-vdW-DF2 made the structures and vibrations, from starts that learned potentials proposed, and r²SCAN+rVV10, optB88-vdW and RPBE are single points on those structures. optB88-vdW is close kin to rev-vdW-DF2, so their agreement shows little. RPBE has no dispersion, so it binds large fragments too weakly, to the slab and to each other. A star marks what is adsorbed. Energies are electronic, with no zero-point energy unless they say so. PET-MAD ran with D3 dispersion. The slab is Rh72, with its lowest 36 atoms held, in a cell of 1.07 nm² by 25 Å, with a dipole correction. Its k-mesh is 2×2 shifted for structures and 3×3 for energies, which are extrapolated from a Gaussian smearing of 0.2 eV. Each energy had a search for lower electronic states. rev-vdW-DF2's also tested for a magnet, and the other methods have spin only where it found one. In a bond or a structure the slab's atoms are marked (s) and the layer's (l), and z is from the slab's highest atom under the layer alone. Atoms count as bonded within 1.22 times the sum of their covalent radii plus 0.1 Å, and hollows of different stacking aren't told apart. Wavenumbers are with the slab held still, so by the reduced mass the stretch of a bond to one of its atoms is too low, by up to about half where that atom is much the lighter. The layer is held still too, so the stretch of a heavy atom's bond to one of its light atoms can be several times too low. The layer's copies are spectators, and whatever the equation names is added to them. Every structure has that same count, which stay whole on the slab but are arranged anew, and its energy is taken against the layer alone, as its own search arranged it, which needn't be the lowest way. What is added can squeeze the spectators into the rest of a small cell, which can cost more than on a wide face at this coverage. Only a metal atom that is added, bare or in a complex, may bond to spectators, and not if one of its ligands is their like. Any other bond to one counts as another species, and so as another step. Whether such a layer would form, or last at a process's temperature, isn't tested here.", "the_layer_alone_in_rev-vdW-DF2": {"copies_by_their_bonds": {"C to 5 Rh": 4, "C to 3 Rh": 2}, "copies_under_a_slab_atom": 4, "it_rebuilds_the_face": "It moves atoms of the slab by up to about 1.1 Å."}, "known_errors": ["Against 9 binding energies of H, O and small molecules on Ru, Rh and Ir, derived from measurements, the mean absolute error was 0.33 eV (29% of the mean size) in rev-vdW-DF2, 0.49 (43%) in r²SCAN+rVV10, 0.33 (29%) in optB88-vdW and 0.29 (25%) in RPBE. In rev-vdW-DF2, all of them were too strong. RPBE's error is mostly that of NH₃ and two alkanes, which it binds too weakly or not at all. In rev-vdW-DF2, 7 differences between them of over 0.2 eV (0.61 on average) were 25% off, and 100% had the right sign. So rev-vdW-DF2 missed our pass mark (0.2 eV and 25%, with differences under 50% off and 85% right in sign). Trends between faces are barely tested. No measured case had a halogen, a precursor or a large ligand, or was on Mo or a compound.", "That check is of clean faces. Among spectators only two values were checked, water's binding among O on Ru and CO's barrier to burning among O on Rh (with 0.44 of a layer, against the measured 0.5), and the mean absolute error was 0.18 eV (20% of the mean size) in rev-vdW-DF2, 0.33 (37%) in r²SCAN+rVV10, 0.18 (21%) in optB88-vdW and 0.27 (30%) in RPBE. These are too few for a pass.", "A lower arrangement may exist. A fragment that is no step's reactant has seldom had such a start.", "Of 161 random states and tops on covered faces, a search twice as long from another seed found one lower by over 0.1 eV for 29 (18%), by 1.12 eV at most, and only a higher one for 25. It found one for 1 of the 2 that had none.", "In 14 random cases with no spin in the narrower cells, VASP's r²SCAN+rVV10 gave the saddles' heights over their two ends within 0.008 eV of this program's on average (1.0% of their mean size), and 0.04 eV at worst."], "search": "The learned potential PET-MAD relaxed 124 starts, and then 64 changes to the lowest. Another learned potential relaxed the lowest again. DFT relaxed 5 of the proposed structures.", "reaction": "CO(g) → CO*", "its_energy_eV": {"covered": {"rev-vdW-DF2": -2.17, "r²SCAN+rVV10": -2.36, "optB88-vdW": -2.1, "RPBE": -1.76, "range": "0.60 eV, 29% of their mean size (0.26 eV without RPBE)", "signs": "agree"}, "clean": {"rev-vdW-DF2": -2.17, "r²SCAN+rVV10": -2.37, "optB88-vdW": -2.11, "RPBE": -1.76}}, "rise_from_the_clean_face_eV": {"rev-vdW-DF2": 0.0, "r²SCAN+rVV10": 0.01, "optB88-vdW": 0.01, "RPBE": 0.0, "range": "0.01 eV, of values near zero (0.01 eV without RPBE)", "signs": "too near zero to tell"}, "in_rev-vdW-DF2": {"bonded": "C to 2 Rh", "bonded_on_the_clean_face": "C to 2 Rh", "bonds_to_the_slab_Å": {"C1–Rh(s)": [2.0, 2.02]}, "own_bonds_Å": {"C1–O2": 1.17}, "bader_charge_e": -0.24, "bader_charges_e": {"C1": 0.82, "O2": -1.06}, "work_function_eV": {"the_layer_alone": 5.21, "with_it": 5.59}, "wavenumbers_cm-1": "38 163 305 357 373 1854", "to_the_nearest_spectators_Å": ["C1–C(l) 3.60", "C1–C(l) 3.65", "C1–C(l) 4.79"], "structure_Å": "C1 0.00 0.00 0.93; O2 0.14 0.18 2.08; Rh(s) -1.12 0.58 -0.63; Rh(s) 0.89 -0.99 -0.60; C(l) -1.41 2.41 -1.34; C(l) 2.69 -0.99 -1.33; C(l) 1.96 -4.22 -0.18"}, "notes_on_the_results": {"doubts": ["CO*, with the layer, moves an atom of the slab by about 1.02 Å, so it doesn't simply lie on the face as that was cut."]}, "run_times": ["a search for a fragment's layers with the learned potential PET-MAD (90 atoms): 3,652 s on 16 vCPUs (AMD EPYC).", "anneals by molecular dynamics, and relaxations with a learned potential, and not DFT (78 atoms): 40 s on one shared H100.", "relaxations with a learned potential, and not DFT, 2 runs (78 to 80 atoms): 1 s each on one shared H100.", "rev-vdW-DF2 relaxation of a slab in our DFT code, 10 runs (78 to 80 atoms): 76 to 260 s each on 16 vCPUs (AMD EPYC, Intel Xeon).", "rev-vdW-DF2 single point on a slab in our DFT code, with a search for lower electronic states, 3 runs (78 to 80 atoms): 123 to 435 s each on 16 vCPUs (AMD EPYC, Intel Xeon).", "a search for a fragment's poses with the learned potential PET-MAD (74 atoms): 110 s on 16 vCPUs (AMD EPYC).", "a search for a fragment's poses among spectators with the learned potential PET-MAD (80 atoms): 673 s on 16 vCPUs (Intel Xeon).", "r²SCAN+rVV10 single point on a slab in our DFT code, with a search for lower electronic states, 2 runs (78 to 80 atoms): 234 to 288 s each on 16 vCPUs (AMD EPYC, Intel Xeon).", "optB88-vdW single point on a slab in our DFT code, with a search for lower electronic states, 2 runs (78 to 80 atoms): 104 to 109 s each on 16 vCPUs (AMD EPYC, Intel Xeon).", "RPBE single point on a slab in our DFT code, with a search for lower electronic states, 2 runs (78 to 80 atoms): 66 to 99 s each on 16 vCPUs (Intel Xeon).", "rev-vdW-DF2 force constants of an adsorbate by finite differences in our DFT code (80 atoms): 267 s on 16 vCPUs (Intel Xeon)."]}